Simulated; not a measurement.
{"formula": "Ba3SrS", "space_group": "Pm-3m", "property": "relaxed structure and formation energy", "method": {"name": "r²SCAN+rVV10", "program": "dft"}, "notes": ["A learned potential took the relaxation's first steps, and DFT finished it. No distortion of lower symmetry was looked for, except any that an order of spins or orbitals brings, so the crystal may be unstable against one.", "The states at the Fermi level are averaged over about 0.1 eV.", "The formation energy is relative to bcc Ba, fcc Sr (ferromagnetic in r²SCAN+rVV10, unlike the real metal; the moments lower that metal by about 8 meV per Sr atom) and orthorhombic S₈."], "caution": "Some of these results are doubtful; see the notes after them.", "values": {"formation_energy_eV_per_atom": -0.91, "cohesive_energy_eV_per_atom": 3.25, "band_gap_eV": 0.0, "states_at_fermi_level_per_eV_per_atom": 1.15, "unenhanced_sommerfeld_coefficient_mJ_per_K2_per_mol_of_atoms": 2.71, "density_g_per_cm3": 3.46, "volume_Å3_per_atom": 50.99, "magnetic_order": "antiferromagnetic", "kind_of_order_is_decided_in_this_method": true, "net_moment_μB_per_formula_unit": 0.0, "dimensions_of_bonding": 3, "is_polar": false, "nearest_neighbours_Å": {"Ba–S": 3.17, "Ba–Sr": 4.48}, "neighbours": {"Ba": "2 S at 3.17 Å (180° apart), 8 Ba at 4.48 Å and 4 Sr at 4.48 Å", "Sr": "12 Ba at 4.48 Å [cuboctahedron]", "S": "6 Ba at 3.17 Å [SBa₆ octahedron]"}, "energy_above_hull_meV_per_atom": null}, "structure": {"cell": {"a": 6.341}, "sites": [["Ba", "3c", 0, 0.5, 0.5], ["Sr", "1a", 0, 0, 0], ["S", "1b", 0.5, 0.5, 0.5]], "relaxed_in": "r²SCAN+rVV10", "before_relaxation": {"source": "a calculated one from the Alexandria database", "space_group": "Pm-3m", "cell": {"a": 6.376}, "sites": [["Ba", "3c", 0, 0.5, 0.5], ["Sr", "1a", 0, 0, 0], ["S", "1b", 0.5, 0.5, 0.5]]}}, "notes_on_the_results": {"notes": ["The energy above the hull has no value, since the competing phases weren't searched for spins that no one atom holds, which could lower them too. Nor were the elements, so the formation energy may be too low. The crystal's state without spin lies at least 105 meV per atom above the hull, by our list of measured and predicted phases in the same method, and perhaps much more.", "The spin density's absolute value adds up to 2.21 μB per formula unit, and the moments within atomic spheres, without their signs, to 0.19. Before it's relaxed, this state lies 11.9 meV per atom below the one without spin. Another pattern of the spins is too close in energy to rank, so the pattern is in doubt, and with it the bands near the Fermi level. DFT often gives a metal weak moments that the real one lacks, so this one's may not be real.", "In its magnetic order, a distortion strains the crystal by up to 0.3%, which is averaged out in the structure that is given."], "on_the_method": {"known_error": "On compounds with a large volume per atom in our tests, it missed measured formation enthalpies by 0.06 eV per atom and volumes by 1.7% on average. Its competing phases and elements may have used any of our builds. Put on one zero, their energies agreed within 0.13 meV per atom in nine of ten, but about one magnetic run in fifty ended in another state."}}, "run_times": {"relaxation_and_ground_state": ["The learned potential PET-MAD, first guess at the structure, which DFT may not use (5 atoms): 9 s on 4 vCPUs (AMD EPYC).", "r²SCAN+rVV10 single point, 3 runs (5 atoms): from 5 s (128 k-points, light settings) to 10 s (128 k-points, spin-polarised, light settings) on 4 vCPUs, summing to 23 s.", "r²SCAN+rVV10 relaxation, 3 runs (5 atoms, 4 steps): from 7 s (500 k-points) to 12 s (256 k-points, spin-polarised) on 16 vCPUs, summing to 29 s.", "r²SCAN+rVV10 single point, 11 runs: from 4 s (5 atoms, 128 k-points, light settings) to 4.0 min (10 atoms, 216 k-points, spin-polarised) on 4 vCPUs (Intel Xeon), summing to 8.3 min.", "r²SCAN+rVV10 relaxation (10 atoms, 216 k-points, spin-polarised, 4 steps): 2.5 min on 4 vCPUs (Intel Xeon).", "r²SCAN+rVV10 single point with band energies (10 atoms, 216 k-points, bands at 69 k-points, spin-polarised): 2.1 min on 4 vCPUs (Intel Xeon).", "Together these used 61 vCPU-minutes."]}}